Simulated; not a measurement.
{"formula": "Ca5MnO6", "space_group": "C2/m", "property": "effective masses", "method": {"name": "r²SCAN+U without spin–orbit coupling or phonons, as the bare bands' conductivity masses, averaged over each edge's carriers at 300 K", "program": "The DFT code and BoltzTraP2 26.3.1"}, "notes": ["A carrier's mass is the harmonic mean over directions.", "The distance to the next band is the least at one k-point, among the states within 0.1 eV of the edge.", "The masses are averaged over magnetic domains.", "The moments are held in their order, which a real crystal may have lost at 300 K. Another order, even of nearly the same energy, can halve or double a heavy mass.", "Values are capped at 50 mₑ. A heavier mass is only rough, and the interpolation's noise can make it far too light.", "These masses can depend strongly on the U, and with the same U two codes differed by a quarter in one of our tests. Real carriers in such a crystal may hop as small polarons, which are left out.", "The remaining notes are on the crystal's structure and ground state.", "In our tests on oxides of divalent Mn or Ni, the gap in r²SCAN with a U was mostly too narrow, by up to 1.8 eV.", "r²SCAN+U can choose the wrong magnetic order, or give one to a crystal that really has none."], "caution": "Some of these results are doubtful; see the notes after them.", "values": {"electron_mass_mₑ": 0.69, "electron_masses_by_direction_mₑ": {"at 12° from the normal to the ab plane": 0.63, "across that direction": 0.73}, "electron_density_of_states_mass_mₑ": 1.5, "effective_density_of_conduction_states_at_300_K_per_cm3": 4.5e+19, "distance_to_the_next_conduction_band_of_its_spin_eV": 0.16, "hole_mass_mₑ": 11, "hole_masses_by_direction_mₑ": {"along b": 3.9, "at 13° from the normal to the bc plane": "over 50", "at 13° from c": "over 50"}, "hole_density_of_states_mass_mₑ": 14, "effective_density_of_valence_states_at_300_K_per_cm3": 1.3e+21, "distance_to_the_next_valence_band_of_its_spin_eV": 0.01}, "structure": {"cell": {"a": 17.358, "b": 3.354, "c": 5.802, "beta": 109.39}, "sites": [["Ca", "2a", 0, 0, 0], ["Ca", "4i", 0.1647, 0, 0.8299], ["Ca", "4i", 0.335, 0, 0.6657], ["Mn", "2d", 0, 0.5, 0.5], ["O", "4i", 0.0793, 0, 0.4197], ["O", "4i", 0.2491, 0, 0.2521], ["O", "4i", 0.418, 0, 0.0893]], "relaxed_in": "r²SCAN+U (U = 1.7 eV on Mn)", "starting_structure": "a calculated one from the Materials Project"}, "ground_state": {"method": "r²SCAN+U", "program": "dft", "energy_above_hull_meV_per_atom": 16, "magnetic_order": "antiferromagnetic"}, "notes_on_the_results": {"notes": ["Holes: 3.88 mₑ along b, 67 at 13° from the normal to the bc plane and 110 at 13° from c, with a harmonic mean of 10.6. Their density-of-states mass, with all bands and valleys, is 13.6 mₑ. At the edge's own wavevector, the next band of its spin lies 0.10 eV lower. Among the states within 0.1 eV of the edge, that vertical distance falls to about 0.01 eV.", "The magnetic cell is twice as large as the crystal's primitive cell. That folds the bands, so the next band can be the same one, brought from another wavevector."], "on_the_method": {"known_error": "We have no test on magnets or on bands as narrow as its holes', whose masses depend strongly on the functional and the U, and whose real carriers often hop as small polarons."}}, "run_times": {"this_property": ["r²SCAN+U single point with band energies, 5 runs (24 atoms, 144 k-points, spin-polarised): from 42 s (bands at 74 k-points) to 2.3 min (bands at 293 k-points) on 16 vCPUs (AMD EPYC), summing to 7.1 min.", "BoltzTraP2, band interpolation and Boltzmann transport (24 atoms, 8 bands, 600 irreducible k-points): 7 s on 4 vCPUs (AMD EPYC).", "Together these used 1.9 vCPU-hours."]}}